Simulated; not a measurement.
{"formula": "C11H13CuNO6", "space_group": "P2_1", "property": "orbital make-up of the electronic states", "method": {"name": "r²SCAN+rVV10, with Löwdin's projections of the states", "program": "our DFT code", "known_error": "In our tests on 61 crystals, our DFT code and VASP agreed within 0.05 eV on a centre and 1 point on a share nine times in ten, but another choice of orbitals often changes a share by 10 to 60% of itself, and typically moves a centre by 0.1 eV, or by 0.3 for an early metal's d and 0.7 for a metal's p."}, "notes": ["Our DFT code projects the states on free atoms' orbitals, made orthogonal by Löwdin's method, and our own script averages over energy, so counts and shares are approximate.", "A shell's centre is the mean energy of the middle 80% of its filled states, over all its element's atoms, and its marks are the means around their 10% and 90% points. Its count includes its share of the bonds, so a formally empty shell has one too.", "What a shell has below the lowest energy that is counted, as in the 2s bands of N, O and F, is left out, so its count can be short.", "Energies are from the valence-band top, and states are counted down to −12 eV. A shell may have gaps between its marks, so its centre is a mean and needn't be a level. Weight in a distant band can pull a mark far out, and the centre too.", "The shares of the highest filled and the lowest empty state are means over any states that are degenerate with them. Those within 0.3 eV can differ, since a flatter band nearby can outweigh that state.", "The rest of the states lies in shells that aren't named, such as most elements' outer s, or in no orbital, as between the atoms. Most metals' empty p shells aren't projected on, so their neighbours' counts and shares take in part of that weight.", "The remaining notes are on the crystal's structure and ground state.", "r²SCAN binds monovalent Cu in oxides too weakly against divalent Cu and the metal, by about 0.1 eV for each Cu atom in our test against measurement. So it makes Cu₂O unstable against CuO and Cu, though the real one is stable.", "Without a U, the gap in r²SCAN+rVV10 of a compound with moments on an open d shell can be several times too narrow.", "r²SCAN+rVV10 can choose the wrong magnetic order, or give one to a crystal that really has none."], "caution": "The crystal's structure or ground state is in some doubt; see the notes after the results.", "values": {"filled_shells": {"N 2p": {"electrons_per_atom": 3.7, "centre_eV": -5.56, "lower_mark_eV": -9.1, "upper_mark_eV": -1.4}, "H 1s": {"electrons_per_atom": 0.6, "centre_eV": -6.11, "lower_mark_eV": -9.9, "upper_mark_eV": -3.0}, "Cu 3d": {"electrons_per_atom": 9.3, "centre_eV": -1.91, "lower_mark_eV": -4.4, "upper_mark_eV": -0.5}, "C 2p": {"electrons_per_atom": 2.6, "centre_eV": -5.27, "lower_mark_eV": -9.3, "upper_mark_eV": -1.4}, "O 2p": {"electrons_per_atom": 4.8, "centre_eV": -4.36, "lower_mark_eV": -8.4, "upper_mark_eV": -1.2}}, "shares_within_0.3_eV_of_the_valence_band_top_percent": {"Cu 3d": 32, "O 2p": 31, "C 2p": 23, "N 2p": 8, "H 1s": 2, "the rest": 4}, "shares_within_0.3_eV_of_the_conduction_band_bottom_percent": {"Cu 3d": 62, "O 2p": 18, "N 2p": 9, "C 2p": 2, "H 1s": 2, "the rest": 6}, "shares_of_the_highest_filled_state_percent": {"O 2p": 37, "Cu 3d": 22, "N 2p": 17, "C 2p": 16, "H 1s": 3, "the rest": 5}, "shares_of_the_lowest_empty_state_percent": {"Cu 3d": 63, "O 2p": 16, "N 2p": 8, "H 1s": 2, "C 2p": 2, "the rest": 8}, "other_spins_edge_below_the_valence_band_top_eV": 0.01, "other_spins_edge_above_the_conduction_band_bottom_eV": 2.0, "top_and_bottom_have_opposite_spins": true}, "structure": {"cell": {"a": 5.82, "b": 8.686, "c": 11.716, "beta": 93.78}, "sites": [["N", "2a", 0.1979, 0.0026, 0.259], ["H", "2a", -0.0054, 0.3767, 0.8695], ["H", "2a", 0.0069, 0.1378, 0.7734], ["H", "2a", 0.0049, 0.421, 0.3711], ["H", "2a", 0.0771, 0.6119, 0.0172], ["H", "2a", 0.2818, 0.7041, 0.2483], ["H", "2a", 0.2727, 0.0728, 0.0933], ["H", "2a", 0.3554, 0.2014, 0.2057], ["H", "2a", 0.3574, 0.9503, 0.2665], ["H", "2a", 0.325, 0.9896, 0.7332], ["H", "2a", 0.4337, 0.7679, 0.0604], ["H", "2a", 0.4473, 0.4571, 0.0813], ["H", "2a", 0.4993, 0.2208, 0.4876], ["H", "2a", 0.4312, 0.5771, 0.5806], ["Cu", "2a", 0.118, 0.0729, 0.4122], ["C", "2a", 0.0275, 0.8836, 0.2238], ["C", "2a", -0.0003, 0.7146, 0.8536], ["C", "2a", 0.0912, 0.7128, 0.398], ["C", "2a", 0.1038, 0.7241, 0.2692], ["C", "2a", 0.0712, 0.8221, 0.7739], ["C", "2a", 0.1332, 0.6955, 0.9557], ["C", "2a", 0.2178, 0.1255, 0.1719], ["C", "2a", 0.2045, 0.4222, 0.7301], ["C", "2a", 0.2711, 0.9086, 0.7968], ["C", "2a", 0.3315, 0.7822, 0.9803], ["C", "2a", 0.398, 0.8892, 0.9005], ["O", "2a", 0.0336, 0.1028, 0.5672], ["O", "2a", 0.0627, 0.3369, 0.3244], ["O", "2a", 0.193, 0.8091, 0.4615], ["O", "2a", 0.198, 0.5151, 0.6441], ["O", "2a", 0.3806, 0.3592, 0.7715], ["O", "2a", 0.4434, 0.1202, 0.4629]], "relaxed_in": "r²SCAN+rVV10", "starting_structure": "a measured one from the Crystallography Open Database"}, "ground_state": {"method": "r²SCAN+rVV10", "program": "our DFT code", "energy_above_hull_meV_per_atom": 179, "magnetic_order": "ferromagnetic", "kind_of_order_is_decided_in_this_method": false}, "notes_on_the_results": {"notes": ["The remaining notes are on the crystal's structure and ground state.", "The magnetic order is undecided, since the lowest states are too close to rank with confidence.", "The gap depends on the order: in r²SCAN+rVV10 and on the same k-points, another state, with opposed spins and no net moment, has a gap that is 0.08 eV wider."]}, "run_times": {"this_property": ["Our DFT code, r²SCAN+rVV10 single point with density of states (64 atoms, 45 k-points, 350-point k-mesh for the density of states, spin-polarised): 7.1 min on 16 vCPUs (AMD EPYC)."]}}